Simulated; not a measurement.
{"formula": "Sc5Zn2Sn", "space_group": "I4/mcm", "property": "Bader charges", "method": {"name": "r²SCAN, with Bader's analysis of the density", "program": "our DFT code", "known_error": "In our tests on over 100 crystals, our DFT code's and VASP's mean charges of an element differed by 0.01 e in the median, and by about 0.3 e at most, in perchlorates, where our DFT code's match a calculation with all the electrons."}, "notes": ["Sites are numbered by element in the order of the structure's list, and are given only where an element's atoms differ by 0.05 e or more.", "A Bader charge is not an oxidation state: in a salt it's usually smaller, and in an alloy it also counts how the atoms share the space.", "Our own script averages the atoms' charges, and gives any maximum of the density on a bond between two like atoms of a non-metal or metalloid to those atoms.", "Electrons between the atoms, as in an electride, count as an atom's unless the density has a maximum there.", "The values leave out spin–orbit coupling."], "structure": {"cell": {"a": 7.51, "c": 12.099}, "sites": [["Sc", "4c", 0, 0, 0], ["Sc", "16l", 0.1566, 0.6566, 0.1456], ["Zn", "8h", 0.3662, 0.8662, 0], ["Sn", "4a", 0, 0, 0.25]], "relaxed_in": "r²SCAN", "starting_structure": "a calculated one from the Alexandria database"}, "values": {"mean_charges_e": {"Sc": 1.33, "Zn": -1.97, "Sn": -2.42}, "charges_of_unlike_sites_e": {"Sc1": 1.46, "Sc2": 1.3}, "mean_basin_volumes_Å3": {"Sc": 14.0, "Zn": 28.6, "Sn": 40.5}, "electrons_outside_the_atoms_per_formula_unit": 0.31}, "ground_state": {"method": "r²SCAN", "program": "our DFT code", "energy_above_hull_meV_per_atom": 17, "magnetic_order": "none"}, "notes_on_the_results": {"notes": ["The density has maxima away from the nuclei, whose 0.31 electrons per formula unit belong to no atom."]}, "run_times": {"this_property": ["Our DFT code, r²SCAN single point with Bader charges (16 atoms, 256 k-points): 48 s on 4 vCPUs (AMD EPYC)."]}}